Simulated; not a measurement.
{"material": "amorphous SiO₂/largely crystalline HfO₂ with an oxide layer of Pa, at 3.6×10¹⁴ cations/cm²", "family": "thinner and thicker dipole layers between amorphous silica and largely crystalline hafnia", "design": {"dopant": "Pa", "codopant": null, "share": 50, "cations": 4}, "added_cations_1e14_per_cm2": {"Pa": 3.63}, "method": "Learned potentials made this structure. NEP89 quenched the two films, and PET-MAD relaxed them, and then, with every mass set to 25 u, melted the middle of the stack at 5000 K, held it at 3200 K for 4.5 ps, cooled it to 1400 K in 9 ps and then to 100 K, and relaxed it. r²SCAN at 500 eV (PAW, Γ point, dipole correction) then relaxed it for up to 12 steps, towards 0.12 eV/Å. Atoms tagged 0 stayed where the potentials put them, and those tagged 2 moved as one body. The undoped stacks' and crystalline oxides' values were calculated beforehand in the DFT code, with the same PAW files. A threshold shift is the vacuum step of a blank, which is the same stack with a layer of HfO₂, less this stack's. The blank's layer has as many cations as this one. What HSE06 adds to the blank is taken from a blank with eight. No cell was tested for whether bonds still join the silica to the hafnia.", "check_against_measurements": "At this dose the method failed its check. With La, Al and Y, mean shifts from the blank were 0.165 V off, where predicting no shift gives 0.166, though the three came out in the measured order. From the stack with no layer, which wasn't the check's zero, they were 0.05 V off. The measured values were interpolated or scaled from other doses, and the other elements and quantities are unchecked at this one. No measured shift was compared for Pa.", "limits": "There is no silicon channel, gate metal or fixed charge, and the layer was put at the interface by hand. The potentials have no explicit long-range electrostatics. PET-MAD's energies favour large dipoles more than r²SCAN's do, so it probably exaggerates differences between layers. The slab's free faces can set its gap. The melt's height is fixed by an assumed volume for each oxide, which the added thickness mostly repeats.", "note": "This is one small glass. Its step scatters from glass to glass by 0.6 to 1.2 V, depending on the layer, so only the mean of many is a prediction. A state's shares are as the DFT code divides it among the atoms, and another division would give other shares.", "zero_of_the_shifts": "The blank only adds HfO₂ to HfO₂, which should shift nothing, yet its vacuum step lies 0.21 ± 0.05 V from that of the stack with no layer, for an unknown cause. So the zero of these shifts is unsure by about that much, and those from the blank were mostly more negative than the measured ones.", "threshold_shift_of_all_cells_V": {"mean": -0.233, "standard_error": 0.067, "cells": 126, "mean_from_the_stack_with_no_layer": -0.027}, "r2SCAN": {"vacuum_step_hafnia_less_silica_eV": -1.427, "slab_gap_eV": 3.218, "highest_filled_state_shares": {"Si": 0.01, "O": 0.94, "Hf": 0.05, "Pa": 0.01}, "lowest_empty_state_shares": {"Si": 0.0, "O": 0.13, "Hf": 0.04, "Pa": 0.83}, "threshold_shift_V": 0.195, "largest_force_left_eV_per_angstrom": 0.668, "dopants": {"Pa": {"effective_coordination_number": 5.48, "oxygen_bond_angstrom": 2.174, "share_of_its_oxygens_on_Si": 0.23, "share_of_its_oxygens_on_Hf": 0.77}}, "Si_O_Si_bridges": 43, "oxygens_on_one_Si": 10, "O_O_bonds": 0}, "structure_from_the_learned_potentials": {"cell_angstrom": [10.5, 10.5, 28.0], "elements": "Si Si O O Si O Si O Si Si O O O O O O Si O O Si O O Si O O O O O Si O O O O Si O O Si Si O O Si O Si Si O O Si Si O O O O O O Si O O O O O O O Si O O Si O Si Si O O Si O O O Hf Hf O Hf Hf O Hf Hf O O O O O O Hf O O O O O O O O O Hf Hf O O O Hf Hf O O O Hf O O O O Hf O Hf O O Hf Hf O Hf Hf Hf Hf O O O O O Hf O Hf O O O O O Hf O O O Hf O O O O O O O Pa Pa O O Pa Pa O", "tags": "10101111000111100010000110110000000110011110001110101001110001100001000111221222111212212211122122212112111212222121112212112121112222112121112211111111111111", "positions_angstrom": [[1.09, 4.915, 13.024], [3.743, 7.962, 6.164], [5.512, 1.123, 16.877], [6.683, 7.696, 8.059], [9.917, 7.305, 12.341], [1.29, 7.818, 9.547], [5.721, 9.949, 13.461], [2.69, 5.6, 9.172], [7.82, 4.75, 7.217], [2.595, 2.684, 7.494], [5.491, 1.182, 6.331], [9.198, 1.745, 13.0], [0.395, 8.413, 13.071], [2.456, 7.357, 17.791], [6.153, 9.518, 9.991], [7.615, 5.301, 8.736], [2.109, 6.927, 8.474], [10.08, 1.79, 8.33], [6.162, 6.91, 10.454], [6.416, 6.373, 8.944], [4.412, 10.348, 8.293], [3.906, 3.559, 7.813], [4.159, 0.345, 6.756], [4.285, 0.204, 12.942], [6.086, 8.744, 12.435], [9.396, 4.462, 7.054], [4.94, 4.392, 13.144], [5.064, 1.256, 10.743], [6.806, 7.455, 6.448], [1.114, 6.364, 7.342], [6.284, 1.548, 8.827], [2.072, 2.208, 8.93], [2.573, 7.153, 5.312], [4.028, 4.717, 8.934], [5.128, 5.672, 8.281], [0.271, 1.97, 10.88], [10.347, 8.617, 9.49], [6.64, 1.864, 7.262], [7.368, 5.939, 6.192], [3.334, 2.632, 12.22], [0.249, 1.868, 12.511], [2.568, 5.1, 12.335], [8.296, 1.095, 14.182], [9.496, 8.738, 6.52], [3.752, 9.564, 5.864], [1.523, 3.654, 6.82], [3.833, 1.219, 11.721], [0.68, 1.368, 9.463], [4.404, 4.258, 10.452], [0.493, 5.216, 5.124], [0.12, 5.867, 12.092], [6.892, 3.44, 6.984], [2.697, 0.42, 10.881], [9.544, 8.254, 8.081], [1.056, 6.641, 5.75], [9.591, 8.027, 10.85], [0.378, 10.185, 9.593], [1.147, 0.588, 12.969], [3.296, 7.754, 7.729], [2.926, 1.389, 6.603], [8.011, 1.134, 6.864], [6.898, 0.542, 13.532], [3.843, 4.162, 11.983], [10.473, 7.84, 5.567], [5.292, 7.533, 5.832], [9.605, 1.288, 6.836], [10.063, 10.273, 6.454], [5.442, 0.352, 9.46], [0.107, 3.94, 6.116], [7.954, 8.522, 5.977], [10.096, 2.412, 5.728], [5.549, 8.346, 10.961], [3.27, 2.304, 18.613], [5.739, 9.215, 19.158], [1.818, 4.085, 21.059], [8.538, 0.584, 22.441], [1.596, 9.367, 17.476], [4.536, 7.59, 20.865], [3.291, 0.586, 22.45], [5.952, 2.336, 21.34], [3.93, 8.361, 10.96], [9.9, 8.584, 15.044], [7.201, 2.288, 17.199], [9.789, 4.088, 20.854], [0.675, 2.603, 19.181], [9.788, 0.587, 20.858], [4.587, 2.339, 22.817], [8.671, 2.22, 18.666], [4.537, 0.59, 20.862], [0.705, 5.836, 21.34], [8.4, 9.193, 19.176], [7.878, 6.988, 18.047], [3.285, 10.041, 16.586], [9.786, 7.587, 20.855], [1.817, 7.588, 21.06], [9.979, 9.08, 17.142], [9.835, 2.339, 22.814], [7.395, 9.337, 22.864], [7.395, 5.832, 22.869], [1.591, 5.919, 16.44], [5.952, 9.336, 21.342], [5.245, 5.863, 19.18], [10.076, 6.624, 16.593], [2.145, 2.336, 22.876], [9.686, 7.617, 18.711], [9.518, 0.327, 18.598], [5.844, 2.382, 19.196], [2.146, 9.337, 22.875], [0.498, 9.278, 19.275], [3.29, 7.586, 22.452], [7.067, 0.586, 21.049], [4.537, 4.094, 20.865], [1.817, 0.586, 21.062], [5.611, 3.757, 17.005], [0.704, 2.336, 21.344], [7.854, 0.275, 17.355], [3.781, 8.354, 15.525], [6.266, 5.618, 15.211], [9.836, 9.332, 22.815], [8.541, 7.583, 22.441], [9.803, 3.98, 18.699], [7.394, 2.334, 22.863], [4.553, 4.008, 18.721], [7.125, 8.86, 17.529], [0.704, 9.335, 21.343], [4.221, 7.615, 18.792], [7.067, 4.086, 21.05], [3.012, 4.648, 17.532], [9.199, 10.351, 14.729], [2.962, 2.928, 15.576], [7.064, 7.584, 21.057], [3.29, 4.086, 22.451], [9.836, 5.834, 22.812], [8.54, 4.084, 22.439], [3.125, 9.445, 19.067], [0.822, 0.802, 17.338], [4.587, 5.837, 22.826], [1.062, 5.44, 14.554], [2.144, 5.837, 22.871], [1.802, 2.617, 17.287], [5.22, 7.938, 17.087], [0.514, 4.116, 17.02], [4.589, 9.339, 22.821], [5.95, 5.834, 21.348], [7.901, 2.201, 15.322], [7.903, 8.114, 15.76], [3.453, 6.264, 15.49], [5.394, 9.299, 14.876], [8.939, 7.159, 13.652], [3.176, 8.322, 13.609], [1.446, 8.309, 15.679], [4.438, 4.344, 15.248], [2.263, 9.267, 12.124], [0.697, 3.35, 13.029], [8.262, 4.305, 17.277], [4.463, 0.487, 18.454], [8.099, 5.973, 15.918], [0.148, 5.845, 19.191]]}, "structure_after_r2SCAN": {"cell_angstrom": [10.5, 10.5, 28.0], "elements": "Si Si O O Si O Si O Si Si O O O O O O Si O O Si O O Si O O O O O Si O O O O Si O O Si Si O O Si O Si Si O O Si Si O O O O O O Si O O O O O O O Si O O Si O Si Si O O Si O O O Hf Hf O Hf Hf O Hf Hf O O O O O O Hf O O O O O O O O O Hf Hf O O O Hf Hf O O O Hf O O O O Hf O Hf O O Hf Hf O Hf Hf Hf Hf O O O O O Hf O Hf O O O O O Hf O O O Hf O O O O O O O Pa Pa O O Pa Pa O", "tags": "10101111000111100010000110110000000110011110001110101001110001100001000111221222111212212211122122212112111212222121112212112121112222112121112211111111111111", "positions_angstrom": [[0.971, 4.816, 12.948], [3.743, 7.962, 6.164], [5.674, 0.664, 17.175], [6.683, 7.696, 8.059], [9.725, 7.3, 12.34], [1.28, 7.828, 9.546], [5.552, 9.974, 13.378], [2.692, 5.602, 9.163], [7.82, 4.75, 7.217], [2.595, 2.684, 7.494], [5.491, 1.182, 6.331], [9.045, 1.715, 12.808], [0.326, 8.269, 13.086], [2.146, 7.391, 17.899], [6.071, 9.544, 10.074], [7.615, 5.301, 8.736], [2.109, 6.927, 8.474], [10.08, 1.79, 8.33], [6.123, 6.918, 10.447], [6.416, 6.373, 8.944], [4.412, 10.348, 8.293], [3.906, 3.559, 7.813], [4.159, 0.345, 6.756], [4.128, 0.183, 12.796], [5.901, 8.666, 12.484], [9.396, 4.462, 7.054], [4.499, 4.486, 13.172], [4.92, 1.329, 10.654], [6.806, 7.455, 6.448], [1.114, 6.364, 7.342], [6.284, 1.548, 8.827], [2.072, 2.208, 8.93], [2.573, 7.153, 5.312], [4.028, 4.717, 8.934], [5.128, 5.672, 8.281], [0.246, 2.019, 10.83], [10.327, 8.614, 9.477], [6.64, 1.864, 7.262], [7.368, 5.939, 6.192], [3.142, 2.597, 12.109], [0.126, 1.82, 12.439], [2.237, 5.017, 11.902], [8.132, 1.101, 13.996], [9.496, 8.738, 6.52], [3.752, 9.564, 5.864], [1.523, 3.654, 6.82], [3.671, 1.202, 11.595], [0.689, 1.359, 9.452], [4.389, 4.235, 10.44], [0.493, 5.216, 5.124], [-0.195, 5.772, 12.278], [6.892, 3.44, 6.984], [2.554, 0.368, 10.771], [9.544, 8.254, 8.081], [1.056, 6.641, 5.75], [9.569, 8.009, 10.819], [0.322, 10.181, 9.597], [1.003, 0.507, 12.86], [3.296, 7.754, 7.729], [2.926, 1.389, 6.603], [8.011, 1.134, 6.864], [6.748, 0.543, 13.32], [3.609, 4.14, 11.863], [10.473, 7.84, 5.567], [5.292, 7.533, 5.832], [9.605, 1.288, 6.836], [10.063, 10.273, 6.454], [5.413, 0.373, 9.461], [0.107, 3.94, 6.116], [7.954, 8.522, 5.977], [10.096, 2.412, 5.728], [5.444, 8.318, 10.967], [2.837, 2.441, 18.549], [5.355, 9.402, 19.181], [1.381, 4.241, 21.058], [8.101, 0.74, 22.44], [1.298, 9.401, 17.514], [4.099, 7.745, 20.864], [2.854, 0.742, 22.449], [5.515, 2.491, 21.339], [3.823, 8.317, 10.932], [9.671, 8.595, 14.966], [7.017, 2.346, 16.967], [9.352, 4.244, 20.853], [0.082, 2.542, 19.16], [9.35, 0.743, 20.857], [4.15, 2.495, 22.816], [8.148, 2.427, 18.672], [4.1, 0.746, 20.861], [0.268, 5.992, 21.339], [8.011, 9.547, 19.035], [7.564, 7.191, 17.918], [2.983, 10.194, 16.634], [9.349, 7.743, 20.854], [1.38, 7.744, 21.059], [9.826, 8.85, 17.097], [9.398, 2.494, 22.814], [6.958, 9.493, 22.863], [6.958, 5.988, 22.868], [1.319, 6.153, 16.342], [5.515, 9.492, 21.341], [4.876, 5.953, 19.123], [9.748, 6.53, 15.866], [1.707, 2.492, 22.875], [9.195, 7.882, 18.814], [9.342, 0.708, 18.631], [5.321, 2.468, 19.242], [1.708, 9.492, 22.874], [0.12, 9.506, 19.283], [2.852, 7.742, 22.451], [6.63, 0.742, 21.048], [4.1, 4.249, 20.864], [1.38, 0.742, 21.061], [5.183, 3.54, 16.899], [0.267, 2.492, 21.343], [8.091, 0.53, 17.056], [3.58, 8.564, 15.509], [5.832, 5.625, 15.278], [9.399, 9.488, 22.814], [8.104, 7.738, 22.44], [9.398, 4.131, 18.629], [6.957, 2.489, 22.862], [4.208, 4.077, 18.647], [6.828, 9.367, 17.352], [0.266, 9.491, 21.342], [3.969, 7.748, 18.753], [6.63, 4.242, 21.049], [2.76, 4.705, 17.288], [9.054, 10.398, 14.58], [2.662, 2.786, 15.518], [6.627, 7.74, 21.056], [2.852, 4.242, 22.45], [9.399, 5.989, 22.811], [8.103, 4.239, 22.438], [2.772, 9.549, 19.077], [0.53, 0.861, 17.29], [4.15, 5.993, 22.825], [1.459, 5.232, 14.486], [1.707, 5.992, 22.87], [1.474, 2.693, 17.102], [4.959, 8.175, 17.062], [0.248, 4.256, 17.076], [4.152, 9.494, 22.82], [5.513, 5.99, 21.347], [7.65, 2.237, 15.08], [7.622, 8.38, 15.704], [3.312, 6.518, 15.602], [5.192, 9.536, 14.865], [8.585, 7.369, 13.502], [3.026, 8.436, 13.572], [1.296, 8.295, 15.688], [3.947, 4.481, 15.245], [2.11, 9.213, 12.023], [0.543, 3.267, 13.071], [7.935, 4.388, 17.123], [4.074, 0.628, 18.561], [7.647, 6.212, 15.881], [-0.367, 6.035, 19.105]]}, "run_times": ["melt and quench of 2 cells with the learned potential PET-MAD, 64 runs (158 atoms): 2,570 to 5,644 s each on 4 vCPUs (AMD EPYC, Intel Xeon).", "r²SCAN relaxation, 128 runs (158 atoms): 248 to 4,506 s each on 16 vCPUs (AMD EPYC, Intel Xeon).", "HSE06 single point, 4 runs (158 atoms): 393 to 903 s each on 16 vCPUs (AMD EPYC, Intel Xeon)."]}